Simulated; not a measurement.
{"formula": "C10H8Au2Br6N2", "space_group": "C2/c", "property": "Mössbauer parameters", "of": {"nucleus": "197Au"}, "method": {"name": "r²SCAN+rVV10", "program": "dft", "known_error": "Those of linear gold(I) were 11 to 38% too small, and those of square-planar gold(III) up to 1.9 mm/s off, most of all where the measured one is near zero."}, "notes": ["Spin–orbit coupling is left out, which can move the gradients at and beside Au. In our tests it moved some heavy elements' by next to nothing, and Bi's in Bi₂Se₃ by over half."], "caution": "The crystal's structure or ground state is in some doubt; see the notes after the results.", "values": {"sites": {"Au1": {"isomer_shift_mm_per_s": null, "quadrupole_splitting_mm_per_s": 1.08, "Vzz_1e21_V_per_m2": 10.2, "asymmetry": 0.16, "Vzz_axis": "at 89° to its shortest bond (to Br)"}, "Au2": {"isomer_shift_mm_per_s": null, "quadrupole_splitting_mm_per_s": 1.3, "Vzz_1e21_V_per_m2": 11.8, "asymmetry": 0.49, "Vzz_axis": "at 90° to its shortest bond (to N)"}}}, "structure": {"cell": {"a": 8.277, "b": 13.783, "c": 15.776, "beta": 103.98}, "sites": [["N", "8f", 0.1272, 0.2153, 0.32], ["H", "8f", 0.0605, 0.3494, 0.5132], ["H", "8f", 0.1031, 0.0273, 0.8015], ["H", "8f", 0.1588, 0.4852, 0.071], ["H", "8f", 0.2038, 0.2042, 0.5896], ["Au", "4c", 0.25, 0.25, 0], ["Au", "4e", 0, 0.331, 0.25], ["C", "8f", 0.0709, 0.1271, 0.2877], ["C", "8f", 0.1478, 0.0433, 0.3265], ["C", "8f", 0.1637, 0.3586, 0.5698], ["C", "8f", 0.2182, 0.4495, 0.6016], ["C", "8f", 0.2435, 0.277, 0.611], ["Br", "8f", 0.0823, 0.11, 0.0199], ["Br", "8f", 0.1565, 0.4571, 0.3401], ["Br", "8f", 0.1658, 0.2283, 0.8414]], "relaxed_in": "r²SCAN+rVV10", "starting_structure": "a measured one from the Crystallography Open Database"}, "ground_state": {"method": "r²SCAN+rVV10", "program": "dft", "energy_above_hull_meV_per_atom": 220, "magnetic_order": "none"}, "notes_on_the_results": {"notes": ["The parameters are for atoms at rest. Velocities are for the γ ray of 77.3 keV. The splitting has the sign of eQVzz, for the ground level's tabulated quadrupole moment Q of +547 mb (Stone, IAEA, INDC(NDS)-0833, 2021). A site's number counts its element's sites in the structure's order.", "At Au1 the isomer shift comes out as +1.00 mm/s.", "At Au2 the isomer shift comes out as +1.33 mm/s.", "By Löwdin's projections in the DFT code, Au1's d orbitals hold 9.37 electrons, and dxy + dx²−y² − (dxz + dyz)/2 − dz² is −0.48, with z along the axis of Vzz; Au2's d orbitals hold 9.23 electrons, and dxy + dx²−y² − (dxz + dyz)/2 − dz² is −0.56, with z along the axis of Vzz. These counts move charge from anions to cations, so they compare only between sites with like neighbours, and to about 0.03 electron. A positive imbalance makes Vzz more positive, but uneven p orbitals, which aren't counted, often outweigh it.", "The isomer shift is against a source in Pt, from the density at the nucleus by a straight line that is fitted to the measured shifts of 12 sites. It misses those by nearly a fifth of their range, so the shift isn't given as a value.", "The remaining notes are on the crystal's structure and ground state.", "In our tests on crystals of molecules, so narrow a gap in r²SCAN+rVV10 was typically 25 to 40% narrower than HSE06's."]}, "run_times": {"this_property": ["r²SCAN+rVV10 single point with electric field gradients (56 atoms, 48 k-points): 32 s on 4 vCPUs (AMD EPYC).", "r²SCAN+rVV10 single point (56 atoms, 48 k-points): 57 s on 16 vCPUs (Intel Xeon).", "Together these used 17 vCPU-minutes."]}}